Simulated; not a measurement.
{"property": "binding energies and charge levels of a defect pair", "host": "wurtzite GaN", "formula": "GaN", "space_group": "P6_3mc", "defect": "Ge on a site of Ga next to Mg on a site of Ga", "symbol": "Ge_Ga–Mg_Ga", "method": "The defects' values and the gaps are calculated by DFT, and not measured. The main ones are the hybrid HSE06's, with r²SCAN's beside them where those were obtained. The program is the DFT code, a plane-wave PAW code, at 420 eV, with one mean-value k-point in each supercell. In every functional the cell is held at r²SCAN's lattice, and the host's sites and the distances between them are r²SCAN's. At each charge r²SCAN relaxed many starts in the small cell (sites, bonds made or broken, spins and random moves), and the best of those in the main cell. HSE06 then relaxed the best few at the charges that might be stable, with further starts where a carrier might settle on one atom. Charged cells have Kumagai and Oba's correction (Phys. Rev. B 89, 195205), by our own code, with the static permittivity. Band edges are the perfect crystal's in the same functional, a hybrid's from a coarse mesh plus r²SCAN's change to a fine one, and they aren't shifted to the measured gap. As a check of the size, r²SCAN's lowest structures were relaxed again in the large cell. There is no spin–orbit coupling, dispersion term or vibrational energy. Each run's spin is collinear and fixed. Open shells with no net spin were tried only on dangling bonds in a covalent crystal, or where some moments had turned over by themselves. Holes on separate anions were mostly tried only with parallel spins, so their net spin is undecided.", "known_error": "Against 60 measured levels of pairs, most of them in Si and none a deep one in an oxide, this method's HSE06 missed by 0.09 eV on average and by at most 0.42, so close levels or spins may be in the wrong order, and 14 of the 60 came out metastable or at or beyond a band's edge. Against 18 measured binding energies HSE06 missed by 0.21 eV on average and by at most 0.74, nearly always binding too strongly. Other functionals' values weren't checked against measurements. Levels in wide-gap oxides and nitrides are probably less sure, since they move with the share of exact exchange. The large cell moved about 95% of r²SCAN's levels and bindings by 0.09 eV or less, though it tends to move a layered host's further. Searching 61 defects again, with three times the random moves, found a lower state in HSE06 for 5 of them, by 0.2 to 0.5 eV, and at 7 of 183 stable charges.", "definitions": "The two parts are nearest neighbours of their kinds of site, and an interstitial lies beside its partner or on an atom beside it. A binding energy is the separate parts' energy less the pair's, so it's positive where they attract. At a fixed charge the parts share it in the cheapest way that their counted states allow, which may leave a hole (h⁺) or an electron (e⁻) to the crystal. At a given Fermi level each has its own stable charge, and electrons come and go at that level. A neutral defect is the lowest of its neutral state and its charged ones with their carriers given to the crystal, at the band's edge or self-trapped. Each charge has the lowest sites, shape and spin that were found for it, so a level may join states on unlike sites. Levels are thermodynamic. Stable charges, structures and unlabelled values are HSE06's. A level at or just beyond an edge is of a localised state, and may lie inside the real gap, above all where HSE06's is too narrow. Another functional's values are for the same charges, from its own valence band, and may lie outside its own gap. They're left out where no such state was obtained in it, or its lowest isn't counted. A state isn't counted if a carrier has over 30% of its weight spread on the far half of the atoms, so shallow, hydrogen-like levels are missing, and such a donor or acceptor shows as charged across the gap. Nor is one in which the host breaks down at an extreme charge, by joining its anions with more holes than the parts bring or by further atoms leaving their sites, though most that have a milder charge's shape do count, as do most pairs with v_O at +2. Such states weren't searched in full. A state's energy is its cell's less the perfect cell's, with its electrons exchanged at the valence band's top and no reservoir for its atoms. Its nearest atoms are in Å from its middle. An atom's moment is the spin in its share of the cell, which can be a neighbour's dangling bond's. A small v is a vacancy.", "notes_with_values_in_HSE06_unless_they_name_another_method": [], "band_gap_eV": {"HSE06": 3.2, "r2SCAN": 2.35}, "binding_energies": {"at_fixed_charge": [{"reaction": "Ge_Ga(+1) + Mg_Ga(-1) → Ge_Ga–Mg_Ga(0)", "binding_eV": {"HSE06": 0.52, "r2SCAN": 0.51, "r2SCAN_in_the_large_cell": 0.5}}], "by_fermi_level_in_HSE06": [{"fermi_level": "the valence band's top", "reaction": "Ge_Ga(+1) + Mg_Ga(0) + e⁻ → Ge_Ga–Mg_Ga(0)", "binding_eV": {"HSE06": 0.39}}, {"fermi_level": "mid-gap", "reaction": "Ge_Ga(+1) + Mg_Ga(-1) → Ge_Ga–Mg_Ga(0)", "binding_eV": {"HSE06": 0.52}}, {"fermi_level": "the conduction band's bottom", "reaction": "Ge_Ga(+1) + Mg_Ga(-1) → Ge_Ga–Mg_Ga(0)", "binding_eV": {"HSE06": 0.52}}], "between_neutral_defects_in_HSE06": {"binding_eV": {"HSE06": 3.58}, "with_their_carriers_in_the_crystal": ["Ge_Ga(+1)"]}, "further_apart_in_r2SCAN": {"charge": 0, "about": "Some pairings beyond nearest neighbours, on the nearest pair's kinds of site, each relaxed once at its spin, with no search. A negative energy means that it's bound more strongly.", "pairings": [{"sites_apart_Å": 4.5, "energy_above_the_nearest_pair_eV": {"r2SCAN": 0.17}}, {"sites_apart_Å": 4.5, "energy_above_the_nearest_pair_eV": {"r2SCAN": 0.18}}]}}, "stable_charges_in_HSE06": [0], "charge_transition_levels": [], "parts_alone": {"Ge_Ga": {"stable_charges_in_HSE06": [1], "charge_transition_levels": []}, "Mg_Ga": {"stable_charges_in_HSE06": [0, -1], "charge_transition_levels": [{"transition": "(0/-1)", "above_valence_band_eV": {"HSE06": 0.13}, "below_conduction_band_in_HSE06_eV": 3.07}]}}, "states": [{"method": "HSE06", "charge": 1, "stable_for_fermi_levels_eV": null, "net_spin_μB": 1, "structure": "One Mg lies on a 4-fold site of Ga, with 4 N at 2.00 to 2.18 Å. One Ge lies on a 4-fold site of Ga, with 4 N at 1.85 to 1.89 Å. Those two atoms are 3.15 Å apart. Its largest moments, in μB, are 0.62 on N.", "energy_eV": {"HSE06": 1347.543}, "of_which_Kumagai_Oba_correction_eV": 0.127}, {"method": "HSE06", "charge": 0, "stable_for_fermi_levels_eV": [0.0, 3.2], "net_spin_μB": 0, "structure": "One Mg lies on a 4-fold site of Ga, with 4 N at 2.03 to 2.08 Å. One Ge lies on a 4-fold site of Ga, with 4 N at 1.84 to 1.89 Å. Those two atoms are 3.20 Å apart.", "energy_eV": {"HSE06": 1347.287}, "of_which_Kumagai_Oba_correction_eV": 0, "nearest_atoms": ["Mg 0.81 1.38 0.00", "Ge -0.81 -1.38 0.00", "N -0.87 0.34 -0.63", "N -2.34 -2.30 -0.60", "N 0.73 -2.27 -0.61", "N -0.80 -1.39 1.89", "N 0.79 3.30 -0.66", "N 2.47 0.41 -0.65", "N 0.80 1.37 2.04"]}], "search": {"charges_tried": [-2, -1, 0, 1, 2], "r2SCAN_relaxations_in_the_small_cell": 226, "r2SCAN_relaxations_in_the_main_cell": 12, "HSE06_relaxations": 3}, "host_crystal": {"lattice": "relaxed in r²SCAN", "primitive_cell_Å": ["3.1830 0.0000 0.0000", "-1.5915 2.7566 0.0000", "0.0000 0.0000 5.1833"], "atoms_Å": ["Ga 0.0000 1.8377 0.0001", "Ga 1.5915 0.9189 2.5917", "N 0.0000 1.8377 1.9530", "N 1.5915 0.9189 4.5447"], "static_permittivity_in_r2SCAN_xx_yy_zz": [9.6, 9.6, 10.6], "supercells": {"small": {"atoms": 72, "nearest_image_Å": 9.9}, "main": {"atoms": 156, "nearest_image_Å": 12.6, "matrix": [[3, -1, 1], [-2, -3, 2], [1, -2, -2]], "k_point": [0.23, 0.27, 0.25]}, "large": {"atoms": 312, "nearest_image_Å": 16.4}}}, "run_times": ["search of many r²SCAN relaxations, four at a time, in the small cell, 9 runs (72 atoms): 427 to 1,145 s each on 16 vCPUs (AMD EPYC).", "r²SCAN relaxation, in the main cell, 17 runs: 49 to 164 s each on 8 vCPUs (AMD EPYC).", "HSE06 band edges, in the primitive cell (4 atoms): 11 s on 32 vCPUs (AMD EPYC).", "r²SCAN band edges, in the primitive cell, 2 runs (4 atoms): 6 to 9 s each on 32 vCPUs (AMD EPYC).", "HSE06 relaxation, in the main cell, 4 runs: 6 to 25 s each on one H100.", "r²SCAN relaxation, in the large cell: 58 s on 32 vCPUs (AMD EPYC).", "r²SCAN relaxation, in the large cell: 5 s on one H100."]}